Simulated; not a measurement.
{"formula": "Sr2Pd5Cu5", "space_group": "Pmmm", "property": "plasma frequency and Fermi velocity", "method": {"name": "r²SCAN", "program": "The DFT code and BoltzTraP2 26.3.1", "known_error": "In our tests on 28 metals, its plasma frequencies missed the measured ones by 13% in the median and were mostly too high, most of all in the magnets Fe and FeSn, at 1.7 and 2.6 times the measured."}, "notes": ["BoltzTraP2 interpolated the bands from 448 irreducible k-points. The sums over the Fermi surface are at 300 K, without spin–orbit coupling. The plasma frequency is Drude's, unscreened. All electrons are taken to have one mean free path λ, which isn't calculated. Correlations that make electrons heavier are left out."], "values": {"plasma_frequency_eV": 4.51, "rms_fermi_velocity_1e5_m_per_s": 6.62, "resistivity_times_mean_free_path_1e-16_ohm_m2": 16.8, "lowest_plasma_frequency_eV": 4.32, "highest_plasma_frequency_eV": 4.62, "resistivity_times_mean_free_path_along_best_axis_1e-16_ohm_m2": 16.1, "resistivity_times_mean_free_path_along_worst_axis_1e-16_ohm_m2": 17.8}, "structure": {"cell": {"a": 4.268, "b": 5.177, "c": 9.243}, "sites": [["Sr", "1a", 0, 0, 0], ["Sr", "1g", 0, 0.5, 0.5], ["Pd", "1d", 0.5, 0, 0.5], ["Pd", "2q", 0, 0, 0.3188], ["Pd", "2r", 0, 0.5, 0.1649], ["Cu", "1f", 0.5, 0.5, 0], ["Cu", "4v", 0.5, 0.2515, 0.2452]], "relaxed_in": "r²SCAN", "starting_structure": "a calculated one from the Alexandria database"}, "ground_state": {"method": "r²SCAN", "program": "dft", "energy_above_hull_meV_per_atom": 33, "magnetic_order": "none"}, "notes_on_the_results": {"notes": ["The plasma frequency is 4.62 eV along a, 4.60 along b and 4.32 along c, with a root mean square of 4.51. On their own k-mesh, these sums have 0.30 states per eV and atom at the Fermi level.", "The resistivity times λ is 16.1 × 10⁻¹⁶ Ω m² along b, 16.6 along a and 17.8 along c, with a harmonic mean of 16.8.", "The remaining notes are on the crystal's structure and ground state.", "The crystal lies 33 meV per atom above another structure of this formula, one built by analogy with a form of Eu₂Ni₅Cu₅, in space group Pmmm too but with its atoms arranged differently."]}, "run_times": {"this_property": ["r²SCAN single point with band energies, 5 runs (12 atoms, 252 k-points): from 8 s (bands at 75 k-points) to 29 s (bands at 320 k-points) on 16 vCPUs (AMD EPYC), summing to 92 s.", "BoltzTraP2, band interpolation and Boltzmann transport, 3 runs (12 atoms, 6 bands): from 6 s (75 irreducible k-points) to 7 s (448 irreducible k-points) on 4 vCPUs (Intel Xeon), summing to 20 s.", "Together these used 26 vCPU-minutes."]}}